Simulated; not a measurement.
{"formula": "Ca2NiRhSb2", "space_group": "Ibam", "property": "relaxed structure and formation energy", "method": {"name": "r²SCAN", "program": "dft", "known_error": "On magnetic metals in our tests, it missed measured formation enthalpies by 0.08 eV per atom and volumes by 2% on average. Its competing phases and elements may have used any of our builds. Put on one zero, their energies agreed within 0.13 meV per atom in nine of ten, but about one magnetic run in fifty ended in another state."}, "notes": ["A learned potential took the relaxation's first steps, and DFT finished it. No distortion of lower symmetry was looked for, except any that an order of spins or orbitals brings, so the crystal may be unstable against one.", "The values with spin–orbit coupling rest on a further run, with no atom moved and the spins started along c. All the others leave it out.", "The hull is built from a list of measured and predicted phases of these elements, in the same method. Most of those were relaxed by a learned potential and then loosely by DFT, which in a few left the potential's cell as it was.", "In our tests the cohesive energies of 22 transition metals missed by 0.4 eV per atom on average, and a compound carries its elements' errors in proportion.", "The states at the Fermi level are averaged over about 0.1 eV.", "Our list of phases has no other structure of this formula, so none was compared."], "caution": "Some of these results are doubtful; see the notes after them.", "values": {"formation_energy_eV_per_atom": -0.77, "energy_above_hull_meV_per_atom": 75, "cohesive_energy_eV_per_atom": 4.0, "band_gap_eV": 0.0, "states_at_fermi_level_per_eV_per_atom": 0.56, "unenhanced_sommerfeld_coefficient_mJ_per_K2_per_mol_of_atoms": 1.33, "density_g_per_cm3": 5.98, "volume_Å3_per_atom": 22.45, "magnetic_order": "antiferromagnetic", "kind_of_order_is_decided_in_this_method": false, "net_moment_μB_per_formula_unit": 0.0, "formation_energy_with_spin_orbit_eV_per_atom": -0.768, "band_gap_with_spin_orbit_eV": 0.0, "states_at_fermi_level_with_spin_orbit_per_eV_per_atom": 0.57, "dimensions_of_bonding": 3, "is_polar": false, "nearest_neighbours_Å": {"Ni–Sb": 2.6, "Rh–Sb": 2.7, "Ca–Rh": 3.04}, "neighbours": {"Ca": "2 Rh at 3.04 Å, 2 Ni at 3.11 Å and 5 Sb (1 at 3.14, 3 at 3.19 and 1 at 3.36 Å) [1 more Sb at 3.63 Å]", "Ni": "4 Sb at 2.60 Å, 2 Rh at 3.09 Å, 4 Ca at 3.11 Å and 2 Ni at 3.12 Å", "Rh": "4 Sb at 2.70 Å, 4 Ca at 3.04 Å, 2 Ni at 3.09 Å and 2 Rh at 3.12 Å", "Sb": "2 Ni at 2.60 Å, 2 Rh at 2.70 Å and 5 Ca (1 at 3.14, 3 at 3.19 and 1 at 3.36 Å) [1 more Ca at 3.63 Å]"}, "lowest_mixture_of_other_formulas": [{"formula": "Ca4Sb3", "space_group": "Pbam", "share_of_atoms": 0.417, "formation_energy_eV_per_atom": -1.208, "structure_is_by_analogy": true}, {"formula": "Ca4Rh7Sb6", "space_group": "Im-3m", "share_of_atoms": 0.405, "formation_energy_eV_per_atom": -0.829, "structure_is_from": "Alexandria"}, {"formula": "Ni", "share_of_atoms": 0.155}, {"formula": "NiSb", "space_group": "P6_3/mmc", "share_of_atoms": 0.024, "formation_energy_eV_per_atom": -0.255, "structure_is_from": "the Materials Project"}], "energy_above_that_mixture_meV_per_atom": 75}, "structure": {"cell": {"a": 6.185, "b": 13.973, "c": 6.235}, "sites": [["Ca", "8j", 0.2401, 0.346, 0], ["Ni", "4a", 0, 0, 0.25], ["Rh", "4b", 0.5, 0, 0.25], ["Sb", "8j", 0.2353, 0.1059, 0]], "relaxed_in": "r²SCAN", "before_relaxation": {"source": "a calculated one from the Alexandria database", "space_group": "Ibam", "cell": {"a": 6.333, "b": 13.939, "c": 6.227}, "sites": [["Ca", "8j", 0.2402, 0.3452, 0], ["Ni", "4a", 0, 0, 0.25], ["Rh", "4b", 0.5, 0, 0.25], ["Sb", "8j", 0.234, 0.1046, 0]]}}, "notes_on_the_results": {"notes": ["The formation energy is relative to fcc Ca, ferromagnetic fcc Ni, fcc Rh and rhombohedral Sb.", "The magnetic order is undecided, since the lowest states are too close to rank with confidence. DFT often gives a metal weak moments that the real one lacks, so this one's may not be real."]}, "run_times": {"relaxation_and_ground_state": ["The learned potential PET-OMat, first guess at the structure, which DFT may not use (12 atoms): 8 s on 4 vCPUs (AMD EPYC).", "r²SCAN single point, 8 runs (12 atoms): from 16 s (32 k-points, spin-polarised) to 2.5 min (128 k-points, spin-polarised, light settings) on 4 vCPUs, summing to 6.2 min.", "r²SCAN single point, 18 runs: from 13 s (12 atoms, 480 k-points) to 3.1 min (24 atoms, 240 k-points, spin-polarised) on 16 vCPUs, summing to 12 min.", "r²SCAN relaxation, 3 runs: from 14 s (12 atoms, 147 k-points, 5 steps) to 3.2 min (24 atoms, 81 k-points, spin-polarised, 7 steps) on 16 vCPUs, summing to 4.4 min.", "r²SCAN single point with band energies (24 atoms, 240 k-points, bands at 102 k-points, spin-polarised): 1.7 min on 16 vCPUs (AMD EPYC).", "r²SCAN single point with density of states (24 atoms, 75 k-points, 600-point k-mesh for the density of states, spin-polarised): 77 s on 16 vCPUs (AMD EPYC).", "r²SCAN+SOC single point with density of states (24 atoms, 75 k-points, 600-point k-mesh for the density of states): 4.8 min on 16 vCPUs (AMD EPYC).", "Together these used 6.9 vCPU-hours."]}}